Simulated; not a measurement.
{"formula": "AgAu7Al2", "space_group": "I4/mmm", "property": "relaxed structure and formation energy", "method": {"name": "r²SCAN", "program": "dft", "known_error": "On alloys and other crystals with few anions or none in our tests, it missed measured formation enthalpies by 0.05 eV per atom and volumes by 1.5% on average."}, "notes": ["A learned potential took the relaxation's first steps, and DFT finished it. No distortion of lower symmetry was looked for, except any that an order of spins or orbitals brings, so the crystal may be unstable against one.", "The values with spin–orbit coupling rest on a further run, with no atom moved. All the others leave it out.", "The hull is built from a list of measured and predicted phases of these elements, in the same method. Most of those were relaxed by a learned potential and then loosely by DFT, which in a few left the potential's cell as it was.", "In our tests the cohesive energies of 22 transition metals missed by 0.4 eV per atom on average, and a compound carries its elements' errors in proportion.", "The states at the Fermi level are averaged over about 0.1 eV.", "A label such as Au1 counts that element's sites, in the structure's order.", "The formation energy is relative to fcc Ag, fcc Au and fcc Al.", "Our list of phases has no other structure of this formula, so none was compared."], "structure": {"cell": {"a": 4.254, "c": 19.924}, "sites": [["Ag", "2a", 0, 0, 0], ["Au", "2b", 0, 0, 0.5], ["Au", "4d", 0, 0.5, 0.25], ["Au", "8g", 0, 0.5, 0.1004], ["Al", "4e", 0, 0, 0.3262]], "relaxed_in": "r²SCAN", "before_relaxation": {"source": "a calculated one from the Alexandria database", "space_group": "I4/mmm", "cell": {"a": 4.212, "c": 20.977}, "sites": [["Ag", "2a", 0, 0, 0], ["Au", "2b", 0, 0, 0.5], ["Au", "4d", 0, 0.5, 0.25], ["Au", "8g", 0, 0.5, 0.0999], ["Al", "4e", 0, 0, 0.3259]]}}, "values": {"formation_energy_eV_per_atom": -0.212, "energy_above_hull_meV_per_atom": 8, "cohesive_energy_eV_per_atom": 3.61, "band_gap_eV": 0.0, "states_at_fermi_level_per_eV_per_atom": 0.29, "unenhanced_sommerfeld_coefficient_mJ_per_K2_per_mol_of_atoms": 0.67, "density_g_per_cm3": 14.19, "volume_Å3_per_atom": 18.03, "magnetic_order": "none", "formation_energy_with_spin_orbit_eV_per_atom": -0.217, "band_gap_with_spin_orbit_eV": 0.0, "states_at_fermi_level_with_spin_orbit_per_eV_per_atom": 0.29, "dimensions_of_bonding": 3, "is_polar": false, "nearest_neighbours_Å": {"Au–Al": 2.58, "Ag–Au": 2.92, "Au–Au": 2.92}, "neighbours": {"Ag": "12 Au (8 at 2.92 and 4 at 3.01 Å) [cuboctahedron]", "Au1": "8 Au at 2.92 Å and 4 Ag at 3.01 Å [cuboctahedron]", "Au2": "4 Al at 2.61 Å and 6 Au (2 at 2.98 and 4 at 3.01 Å)", "Au3": "2 Al at 2.58 Å (111° apart), 2 Ag at 2.92 Å and 7 Au (2 at 2.92, 1 at 2.98 and 4 at 3.01 Å)", "Al": "8 Au (4 at 2.58 and 4 at 2.61 Å) [cube]"}, "lowest_mixture_of_other_formulas": [{"formula": "Au8Al3", "space_group": "R-3c", "share_of_atoms": 0.55, "formation_energy_eV_per_atom": -0.274, "structure_is_from": "the Materials Project"}, {"formula": "Au4Al", "space_group": "P2_13", "share_of_atoms": 0.25, "formation_energy_eV_per_atom": -0.212, "structure_is_from": "the Materials Project"}, {"formula": "AgAu", "space_group": "P4/mmm", "share_of_atoms": 0.2, "formation_energy_eV_per_atom": -0.079, "structure_is_by_analogy": true}], "energy_above_that_mixture_meV_per_atom": 8}, "notes_on_the_results": {"notes": ["No lower state came from starting with parallel spins."]}, "run_times": {"relaxation_and_ground_state": ["The learned potential PET-MAD, first guess at the structure, which DFT may not use (10 atoms): 11 s on 4 vCPUs (AMD EPYC).", "r²SCAN single point, 5 runs (10 atoms): from 15 s (243 k-points, light settings) to 50 s (243 k-points, spin-polarised, light settings) on 4 vCPUs, summing to 2.6 min.", "r²SCAN relaxation, 2 runs (10 atoms, 243 k-points): 10 s (2 steps) and 23 s (12 steps) on 16 vCPUs (AMD EPYC).", "r²SCAN single point with band energies (10 atoms, 243 k-points, bands at 119 k-points): 9 s on 16 vCPUs (AMD EPYC).", "r²SCAN single point with density of states (10 atoms, 147 k-points, 1,176-point k-mesh for the density of states): 21 s on 4 vCPUs (AMD EPYC).", "r²SCAN+SOC single point with density of states (10 atoms, 147 k-points, 1,176-point k-mesh for the density of states): 1.8 min on 16 vCPUs (AMD EPYC).", "Together these used 52 vCPU-minutes."]}}